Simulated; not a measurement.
{"formula": "Mg4AgAl", "space_group": "I422", "property": "orbital make-up of the electronic states", "method": {"name": "r²SCAN, with Löwdin's projections of the states", "program": "our DFT code", "known_error": "In our tests on 61 crystals, our DFT code and VASP agreed within 0.05 eV on a centre and 1 point on a share nine times in ten, but another choice of orbitals often changes a share by 10 to 60% of itself, and typically moves a centre by 0.1 eV, or by 0.3 for an early metal's d and 0.7 for a metal's p."}, "notes": ["Our DFT code projects the states on free atoms' orbitals, made orthogonal by Löwdin's method, and our own script averages over energy, so counts and shares are approximate.", "A shell's centre is the mean energy of the middle 80% of its filled states, over all its element's atoms, and its marks are the means around their 10% and 90% points. Its count includes its share of the bonds, so a formally empty shell has one too.", "Energies are from the Fermi level, and states are counted down to −12 eV, or −17 for Al 3p. A shell may have gaps between its marks, so its centre is a mean and needn't be a level. Weight in a distant band can pull a mark far out, and the centre too.", "Densities of states are of both spins, and are converged to about 5%, except beside narrow peaks and in dips. Those at the Fermi level are averaged over about 0.1 eV, so beside a steep edge they take in its tail."], "caution": "Some of these results are doubtful; see the notes after them.", "structure": {"cell": {"a": 6.799, "c": 5.347}, "sites": [["Mg", "8j", 0.3396, 0.8396, 0.25], ["Ag", "2a", 0, 0, 0], ["Al", "2b", 0, 0, 0.5]], "relaxed_in": "r²SCAN", "starting_structure": "a calculated one from the Alexandria database"}, "values": {"filled_shells": {"Ag 4d": {"electrons_per_atom": 9.8, "centre_eV": -5.82, "lower_mark_eV": -6.1, "upper_mark_eV": -5.3}, "Al 3p": {"electrons_per_atom": 3.6, "centre_eV": -2.82, "lower_mark_eV": -5.7, "upper_mark_eV": -0.7}}, "states_at_the_fermi_level_per_eV_per_atom": 0.38, "mean_states_per_eV_per_atom_in_ranges_from_the_fermi_level": {"−1.5 to 0 eV": 0.34, "−0.3 to 0 eV": 0.36, "0 to 0.3 eV": 0.38, "0 to 1.5 eV": 0.35}, "shares_at_the_fermi_level_percent": {"Al 3p": 24, "Ag 4d": 2, "the rest": 75}, "states_at_the_fermi_level_per_eV_per_atom_of_its_element": {"Ag 4d": 0.04, "Al 3p": 0.53}}, "ground_state": {"method": "r²SCAN", "program": "our DFT code", "energy_above_hull_meV_per_atom": 31, "magnetic_order": "none"}, "notes_on_the_results": {"notes": ["Within 1.5 eV of the Fermi level the density of states, per eV and atom and averaged over about 0.1 eV, is highest (0.41) at the upper end of that range. Within 1.5 eV of the Fermi level it is lowest (0.28) at −1.40 eV.", "The rest of the states lies in shells that aren't named, such as most elements' outer s, or in no orbital, as between the atoms. At the Fermi level it is so large that the named shells are a poor description. Most metals' empty p shells aren't projected on, so their neighbours' counts and shares take in part of that weight."]}, "run_times": {"this_property": ["Our DFT code, r²SCAN single point with density of states (6 atoms, 9×9×9 k-mesh, 16×16×16 k-mesh for the density of states): 15 s on 16 vCPUs (AMD EPYC)."]}}